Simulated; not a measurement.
{"formula": "BaGa", "space_group": "I4/mmm", "property": "relaxed structure and formation energy", "method": {"name": "r²SCAN", "program": "dft", "known_error": "On alloys and other crystals with few anions or none in our tests, it missed measured formation enthalpies by 0.05 eV per atom and volumes by 1.5% on average. Its competing phases and elements may have used any of our builds. Put on one zero, their energies agreed within 0.13 meV per atom in nine of ten, but about one magnetic run in fifty ended in another state."}, "notes": ["A learned potential took the relaxation's first steps, and DFT finished it. No distortion of lower symmetry was looked for, except any that an order of spins or orbitals brings, so the crystal may be unstable against one.", "The hull is built from a list of measured and predicted phases of these elements, in the same method. Most of those were relaxed by a learned potential and then loosely by DFT, which in a few left the potential's cell as it was.", "The states at the Fermi level are averaged over about 0.1 eV.", "A label such as Ba1 counts that element's sites, in the structure's order.", "The formation energy is relative to bcc Ba and α-Ga."], "caution": "Some of these results are doubtful; see the notes after them.", "structure": {"cell": {"a": 7.473, "c": 9.197}, "sites": [["Ba", "4d", 0, 0.5, 0.25], ["Ba", "4e", 0, 0, 0.182], ["Ga", "8h", 0.3234, 0.3234, 0]], "relaxed_in": "r²SCAN", "before_relaxation": {"source": "a calculated one from the Open Quantum Materials Database", "space_group": "I4/mmm", "cell": {"a": 7.548, "c": 9.216}, "sites": [["Ba", "4d", 0, 0.5, 0.25], ["Ba", "4e", 0, 0, 0.1842], ["Ga", "8h", 0.32, 0.32, 0]]}}, "values": {"formation_energy_eV_per_atom": -0.45, "energy_above_hull_meV_per_atom": 37, "cohesive_energy_eV_per_atom": 2.89, "band_gap_eV": 0.0, "states_at_fermi_level_per_eV_per_atom": 0.9, "unenhanced_sommerfeld_coefficient_mJ_per_K2_per_mol_of_atoms": 2.12, "density_g_per_cm3": 5.36, "volume_Å3_per_atom": 32.1, "magnetic_order": "none", "dimensions_of_bonding": 3, "is_polar": false, "nearest_neighbours_Å": {"Ga–Ga": 2.64, "Ba–Ba": 3.35, "Ba–Ga": 3.47}, "neighbours": {"Ba1": "8 Ga at 3.59 Å and 4 Ba at 3.79 Å", "Ba2": "5 Ba (1 at 3.35 and 4 at 3.79 Å) and 8 Ga (4 at 3.47 and 4 at 3.81 Å)", "Ga": "2 Ga at 2.64 Å (90° apart) and 8 Ba (2 at 3.47, 4 at 3.59 and 2 at 3.81 Å) [1 more Ga at 3.73 Å]"}, "lowest_mixture_of_other_formulas": [{"formula": "Ba8Ga7", "space_group": "P2_13", "share_of_atoms": 0.577, "formation_energy_eV_per_atom": -0.468, "structure_is_from": "the Materials Project"}, {"formula": "Ba5Ga6", "space_group": "P6_3/mcm", "share_of_atoms": 0.423, "formation_energy_eV_per_atom": -0.515, "structure_is_from": "the Materials Project"}], "energy_above_that_mixture_meV_per_atom": 37}, "notes_on_the_results": {"notes": ["Another structure of this formula, one built by analogy with a form of EuGa, in space group P-1, lies 32 meV per atom below the crystal. That structure has a formation energy of −0.483 eV per atom and 33.4 Å³ per atom, and is listed with 8 atoms in its primitive cell. On its own mesh of k-points, that structure's gap is zero in r²SCAN.", "No lower state came from starting with parallel or opposed spins."]}, "run_times": {"relaxation_and_ground_state": ["The learned potential PET-MAD, first guess at the structure, which DFT may not use (8 atoms): 16 s on 4 vCPUs (AMD EPYC).", "r²SCAN single point, 10 runs: from 7 s (8 atoms, 5×5×5 k-mesh, light settings) to 46 s (8 atoms, 5×5×5 k-mesh, spin-polarised, light settings) on 4 vCPUs (Intel Xeon), summing to 4.2 min.", "r²SCAN single point (16 atoms, 64 k-points, spin-polarised, light settings): 15 s on 16 vCPUs (Intel Xeon).", "r²SCAN relaxation (8 atoms, 144 k-points, 4 steps): 30 s on 4 vCPUs (Intel Xeon).", "r²SCAN single point with band energies (8 atoms, 192 k-points, bands at 106 k-points): 14 s on 16 vCPUs (Intel Xeon).", "Together these used 27 vCPU-minutes."]}}